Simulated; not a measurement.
{"formula": "Sr2Ni2Ge", "space_group": "C2/c", "property": "relaxed structure and formation energy", "method": {"name": "r²SCAN", "program": "dft", "known_error": "On alloys and other crystals with few anions or none in our tests, it missed measured formation enthalpies by 0.05 eV per atom and volumes by 1.5% on average. Its competing phases and elements may have used any of our builds. Put on one zero, their energies agreed within 0.13 meV per atom in nine of ten, but about one magnetic run in fifty ended in another state."}, "notes": ["A learned potential took the relaxation's first steps, and DFT finished it. No distortion of lower symmetry was looked for, except any that an order of spins or orbitals brings, so the crystal may be unstable against one.", "The hull is built from a list of measured and predicted phases of these elements, in the same method. Most of those were relaxed by a learned potential and then loosely by DFT, which in a few left the potential's cell as it was.", "In our tests the cohesive energies of 22 transition metals missed by 0.4 eV per atom on average, and a compound carries its elements' errors in proportion.", "The states at the Fermi level are averaged over about 0.1 eV.", "The formation energy is relative to fcc Sr (ferromagnetic in r²SCAN, unlike the real metal; the moments lower that metal by about 8 meV per Sr atom), ferromagnetic fcc Ni and diamond Ge."], "caution": "Some of these results are doubtful; see the notes after them.", "values": {"formation_energy_eV_per_atom": -0.264, "energy_above_hull_meV_per_atom": 125, "cohesive_energy_eV_per_atom": 3.62, "band_gap_eV": 0.0, "states_at_fermi_level_per_eV_per_atom": 0.62, "unenhanced_sommerfeld_coefficient_mJ_per_K2_per_mol_of_atoms": 1.45, "density_g_per_cm3": 5.53, "volume_Å3_per_atom": 21.92, "magnetic_order": "none", "dimensions_of_bonding": 3, "is_polar": false, "nearest_neighbours_Å": {"Ni–Ge": 2.4, "Sr–Ni": 3.06}, "neighbours": {"Sr": "6 Ni at 3.06 to 3.28 Å, 4 Ge at 3.29 to 3.66 Å and 5 Sr at 3.61 to 3.74 Å", "Ni": "2 Ge at 2.40 and 2.43 Å, 1 Ni at 2.53 Å and 6 Sr at 3.06 to 3.28 Å [1 more Ni at 3.14 Å]", "Ge": "4 Ni (2 at 2.40 and 2 at 2.43 Å) and 8 Sr at 3.29 to 3.66 Å"}, "lowest_mixture_of_other_formulas": [{"formula": "Sr2Ge", "space_group": "Pnma", "share_of_atoms": 0.6, "formation_energy_eV_per_atom": -0.649, "structure_is_from": "the Materials Project"}, {"formula": "Ni", "share_of_atoms": 0.4}], "energy_above_that_mixture_meV_per_atom": 125}, "structure": {"cell": {"a": 9.714, "b": 5.815, "c": 7.917, "beta": 101.34}, "sites": [["Sr", "8f", 0.1552, 0.1158, 0.1542], ["Ni", "8f", 0.1102, 0.3833, 0.5038], ["Ge", "4e", 0, 0.5972, 0.25]], "relaxed_in": "r²SCAN", "before_relaxation": {"source": "a calculated one from the Alexandria database", "space_group": "C2/c", "cell": {"a": 9.752, "b": 5.85, "c": 8.001, "beta": 101.33}, "sites": [["Sr", "8f", 0.1548, 0.1166, 0.1542], ["Ni", "8f", 0.1123, 0.3808, 0.5046], ["Ge", "4e", 0, 0.5964, 0.25]]}}, "notes_on_the_results": {"notes": ["Another structure of this formula, one from Alexandria in space group R-3m, lies 54 meV per atom below the crystal. That structure has a formation energy of −0.318 eV per atom and 26.6 Å³ per atom, and is listed with 5 atoms in its primitive cell. On its own mesh of k-points, that structure's gap is zero in r²SCAN.", "No lower state came from starting with parallel or opposed spins."]}, "run_times": {"relaxation_and_ground_state": ["The learned potential PET-OMat, first guess at the structure, which DFT may not use (10 atoms): 10 s on 4 vCPUs (AMD EPYC).", "r²SCAN single point, 2 runs (10 atoms): 18 s (48 k-points, spin-polarised) and 18 s (180 k-points, light settings) on 4 vCPUs (Intel Xeon).", "r²SCAN single point, 9 runs: from 6 s (10 atoms, 180 k-points, spin-polarised, light settings) to 28 s (20 atoms, 90 k-points, spin-polarised, light settings) on 16 vCPUs, summing to 2.7 min.", "r²SCAN relaxation (10 atoms, 192 k-points, 4 steps): 12 s on 16 vCPUs (Intel Xeon).", "r²SCAN single point with band energies (10 atoms, 196 k-points, bands at 297 k-points): 16 s on 16 vCPUs (Intel Xeon).", "Together these used 53 vCPU-minutes."]}}